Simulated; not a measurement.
{"formula": "Cu2FeGa", "space_group": "P4/mmm", "property": "relaxed structure and formation energy", "method": {"name": "r²SCAN", "program": "dft", "known_error": "On magnetic metals in our tests, it missed measured formation enthalpies by 0.08 eV per atom and volumes by 2% on average. Its competing phases and elements may have used any of our builds. Put on one zero, their energies agreed within 0.13 meV per atom in nine of ten, but about one magnetic run in fifty ended in another state."}, "notes": ["A learned potential took the relaxation's first steps, and DFT finished it. No distortion of lower symmetry was looked for, except any that an order of spins or orbitals brings, so the crystal may be unstable against one.", "The hull is built from a list of measured and predicted phases of these elements, in the same method. Most of those were relaxed by a learned potential and then loosely by DFT, which in a few left the potential's cell as it was.", "In our tests the cohesive energies of 22 transition metals missed by 0.4 eV per atom on average, and a compound carries its elements' errors in proportion.", "The states at the Fermi level are averaged over about 0.1 eV.", "Our list of phases has no other structure of this formula, so none was compared.", "r²SCAN puts the magnetic metals Cr, Fe and Co too low in energy beside many of their compounds, so one that has been made can seem unstable, most of all where that element is among its competing phases. In our tests, the formation energies of CoSb, Co₂P, Zr₂Co, HfCo₂, FeGe, FeSi and Cr₃Si lay about 0.1 to 0.2 eV per atom above measured ones, but those of Pt's alloys with Cr or Fe (CrPt₃, FePt, FePt₃ and Fe₃Pt) lay about as far below.", "r²SCAN can give a metal moments that are too large, or that the real one lacks, and can choose the wrong order."], "values": {"formation_energy_eV_per_atom": -0.023, "energy_above_hull_meV_per_atom": 89, "cohesive_energy_eV_per_atom": 3.85, "band_gap_eV": 0.0, "states_at_fermi_level_per_eV_per_atom": 0.5, "unenhanced_sommerfeld_coefficient_mJ_per_K2_per_mol_of_atoms": 1.18, "density_g_per_cm3": 8.61, "volume_Å3_per_atom": 12.18, "magnetic_order": "antiferromagnetic", "kind_of_order_is_decided_in_this_method": true, "net_moment_μB_per_formula_unit": 0.0, "dimensions_of_bonding": 3, "is_polar": false, "nearest_neighbours_Å": {"Cu–Cu": 2.57, "Fe–Ga": 2.57}, "neighbours": {"Cu": "4 Cu at 2.57 Å, 4 Fe at 2.59 Å and 4 Ga at 2.59 Å [cuboctahedron]", "Fe": "4 Ga at 2.57 Å and 8 Cu at 2.59 Å [cuboctahedron]", "Ga": "4 Fe at 2.57 Å and 8 Cu at 2.59 Å [cuboctahedron]"}, "shortest_distances_of_other_pairs_Å": {"Fe–Fe": 3.63, "Ga–Ga": 3.63}, "lowest_mixture_of_other_formulas": [{"formula": "Cu3Ga", "space_group": "P6_3/mmc", "share_of_atoms": 0.667, "formation_energy_eV_per_atom": -0.105, "structure_is_from": "the Materials Project"}, {"formula": "Fe3Ga", "space_group": "Pm-3m", "share_of_atoms": 0.333, "formation_energy_eV_per_atom": -0.126, "structure_is_from": "the Materials Project"}], "energy_above_that_mixture_meV_per_atom": 89}, "structure": {"cell": {"a": 3.63, "c": 3.699}, "sites": [["Cu", "2e", 0, 0.5, 0.5], ["Fe", "1a", 0, 0, 0], ["Ga", "1c", 0.5, 0.5, 0]], "relaxed_in": "r²SCAN", "before_relaxation": {"source": "a calculated one from the Alexandria database", "space_group": "P4/mmm", "cell": {"a": 3.607, "c": 3.817}, "sites": [["Cu", "2e", 0, 0.5, 0.5], ["Fe", "1a", 0, 0, 0], ["Ga", "1c", 0.5, 0.5, 0]]}}, "notes_on_the_results": {"notes": ["The formation energy is relative to fcc Cu, ferromagnetic bcc Fe and α-Ga."]}, "run_times": {"relaxation_and_ground_state": ["The learned potential PET-OMat, first guess at the structure, which DFT may not use (4 atoms): 7 s on 4 vCPUs (Intel Xeon).", "r²SCAN single point, 9 runs: from 5 s (4 atoms, 864 k-points, light settings) to 24 s (8 atoms, 968 k-points, spin-polarised) on 4 vCPUs (AMD EPYC), summing to 1.7 min.", "r²SCAN relaxation (4 atoms, 768 k-points, spin-polarised, 5 steps): 14 s on 4 vCPUs (AMD EPYC).", "r²SCAN relaxation, 4 runs (spin-polarised): from 12 s (8 atoms, 384 k-points, 6 steps) to 19 s (8 atoms, 968 k-points, 4 steps) on 16 vCPUs, summing to 62 s.", "r²SCAN single point with band energies (8 atoms, 968 k-points, bands at 205 k-points, spin-polarised): 19 s on 16 vCPUs (AMD EPYC).", "Together these used 30 vCPU-minutes."]}}